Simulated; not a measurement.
{"material": "amorphous SiO₂/largely crystalline HfO₂ with an oxide layer of 75% La and 25% Al", "family": "dipole layers between amorphous silica and largely crystalline hafnia", "design": {"dopant": "La", "codopant": "Al", "share": 25}, "added_cations_1e14_per_cm2": {"Al": 1.81, "La": 5.44}, "method": "Learned potentials made this structure. NEP89 quenched the two films, and PET-MAD relaxed them, and then, with every mass set to 25 u, melted the middle of the stack at 5000 K, held it at 3200 K for 4.5 ps, cooled it to 1400 K in 9 ps and then to 100 K, and relaxed it. r²SCAN at 500 eV (PAW, Γ point, dipole correction) then relaxed it for up to 12 steps, towards 0.12 eV/Å. Atoms tagged 0 stayed where the potentials put them, and those tagged 2 moved as one body. The undoped stacks' and crystalline oxides' values were calculated beforehand in the DFT code, with the same PAW files. A threshold shift is the vacuum step of a blank, which is the same stack with a layer of HfO₂, less this stack's.", "check_against_measurements": "This method missed its check: for six elements, differences between mean shifts were 0.32 V off, where 0.25 was allowed and predicting no change gives 0.44. That supports a large change's direction, and not its size. The other quantities are unchecked. Measured with Al alone, in other stacks: +40 mV for each 10¹⁴/cm² (Suarez-Segovia et al., IEEE Electron Device Letters), and +0.12 V for 0.56 nm of its oxide (Zheng et al., IEEE Transactions on Electron Devices, 2022).", "limits": "There is no silicon channel, gate metal or fixed charge, and the layer was put at the interface by hand. The potentials have no explicit long-range electrostatics. PET-MAD's energies favour large dipoles more than r²SCAN's do, so it probably exaggerates differences between layers. The slab's free faces can set its gap. The melt's height is fixed by an assumed volume for each oxide, which the added thickness mostly repeats.", "note": "This is one small glass. Its step scatters from glass to glass by 0.6 to 1.2 V, depending on the layer, so only the mean of many is a prediction. A state's shares are as the DFT code divides it among the atoms, and another division would give other shares.", "zero_of_the_shifts": "The blank only adds HfO₂ to HfO₂, which should shift nothing, yet its vacuum step lies 0.26 ± 0.05 V from that of the stack with no layer, for an unknown cause. So the zero of these shifts is unsure by about that much, and those from the blank were mostly more negative than the measured ones.", "threshold_shift_of_all_cells_V": {"mean": -0.486, "standard_error": 0.073, "cells": 128, "mean_from_the_stack_with_no_layer": -0.221}, "r2SCAN": {"vacuum_step_hafnia_less_silica_eV": -1.531, "slab_gap_eV": 4.105, "highest_filled_state_shares": {"O": 0.94, "Si": 0.02, "Hf": 0.0, "La": 0.04, "Al": 0.0}, "lowest_empty_state_shares": {"O": 0.39, "Si": 0.0, "Hf": 0.6, "La": 0.01, "Al": 0.0}, "threshold_shift_V": -0.095, "largest_force_left_eV_per_angstrom": 0.038, "dopants": {"Al": {"effective_coordination_number": 4.92, "oxygen_bond_angstrom": 1.853, "share_of_its_oxygens_on_Si": 0.0, "share_of_its_oxygens_on_Hf": 0.89}, "La": {"effective_coordination_number": 5.61, "oxygen_bond_angstrom": 2.44, "share_of_its_oxygens_on_Si": 0.45, "share_of_its_oxygens_on_Hf": 0.64}}, "Si_O_Si_bridges": 41, "oxygens_on_one_Si": 14, "O_O_bonds": 0}, "structure_from_the_learned_potentials": {"cell_angstrom": [10.5, 10.5, 29.0], "elements": "O Si O O O O O O O O O O O Si Si Si O O Si Si O O O O Si Si O Si Si O Si O Si O O O O Si O Si Si O O O Si O O O O O Si O O O O O O O Si O Si O Si O O Si Si Si Si O O O O Hf O O O Hf O O O Hf O O Hf O O Hf Hf O O Hf O O O O Hf O O O O Hf Hf O Hf O Hf Hf O Hf O O O Hf O O Hf O O Hf O O O Hf Hf O Hf O O O O Hf Hf O O Hf O O O O O Hf O O La O O O Al La O La O La O O O La O La O Al O O", "tags": "10011000111011110011001000001110011011000111110101101001111000011100110012112122211122112221111112212122222121121222112122112111221221122111222111111111111111111111", "positions_angstrom": [[9.776, 8.102, 12.148], [8.002, 7.991, 5.928], [7.133, 3.147, 7.298], [7.992, 6.511, 9.368], [0.471, 0.98, 15.852], [8.863, 3.274, 5.391], [6.727, 7.056, 5.541], [1.797, 2.548, 8.377], [6.002, 6.477, 15.57], [4.994, 6.952, 12.469], [4.419, 2.155, 11.201], [3.029, 1.208, 6.463], [1.003, 5.373, 14.115], [5.754, 1.232, 10.921], [0.376, 2.332, 14.908], [2.304, 4.399, 14.308], [7.755, 9.486, 5.266], [6.931, 1.698, 5.042], [5.878, 5.735, 11.935], [5.364, 0.83, 16.674], [6.109, 5.636, 7.674], [7.339, 0.576, 7.402], [0.294, 1.931, 10.447], [2.779, 5.827, 8.279], [5.842, 5.8, 6.086], [6.678, 1.872, 8.169], [9.803, 2.257, 7.846], [6.895, 0.259, 5.843], [4.672, 9.1, 9.424], [3.477, 5.194, 15.119], [3.887, 3.613, 11.721], [10.271, 7.116, 8.059], [10.006, 3.238, 6.528], [5.18, 4.324, 12.363], [3.152, 4.362, 10.467], [5.298, 10.439, 5.845], [5.774, 5.609, 10.294], [10.064, 1.82, 11.923], [10.113, 4.796, 6.974], [2.876, 5.554, 6.679], [8.895, 7.682, 8.717], [6.797, 1.899, 9.798], [1.8, 3.127, 15.255], [5.298, 10.284, 10.335], [9.963, 9.244, 11.016], [0.425, 1.67, 13.367], [8.03, 8.326, 7.512], [9.228, 3.155, 12.11], [1.516, 6.285, 6.094], [7.433, 7.306, 20.281], [2.118, 8.074, 11.033], [4.183, 9.732, 8.011], [7.413, 5.77, 12.408], [0.881, 2.665, 5.879], [4.234, 6.1, 5.956], [9.076, 8.925, 9.724], [7.556, 4.655, 19.983], [3.46, 8.41, 10.218], [2.07, 5.268, 9.672], [3.01, 3.944, 6.486], [10.464, 6.344, 6.635], [6.355, 4.455, 5.271], [4.367, 0.51, 7.049], [0.629, 4.4, 9.547], [1.027, 9.215, 10.569], [6.359, 6.437, 9.073], [2.219, 2.569, 6.798], [7.271, 3.165, 5.686], [0.393, 2.794, 9.101], [5.749, 7.939, 9.071], [9.401, 7.14, 5.629], [5.075, 1.674, 7.951], [0.375, 7.229, 20.341], [9.185, 10.047, 23.53], [2.206, 9.149, 18.436], [4.29, 10.119, 17.007], [5.685, 8.583, 22.137], [9.31, 5.686, 19.78], [2.185, 0.806, 21.95], [2.186, 3.331, 22.139], [7.436, 0.84, 23.906], [5.971, 5.914, 19.823], [8.834, 9.588, 18.749], [0.602, 4.682, 19.964], [7.434, 7.464, 22.427], [3.934, 6.091, 23.898], [7.024, 0.755, 16.459], [4.595, 5.729, 16.771], [2.186, 10.048, 23.532], [3.936, 8.899, 23.958], [9.183, 0.8, 21.948], [5.49, 0.796, 19.86], [7.421, 1.677, 20.151], [3.971, 6.994, 20.038], [7.723, 8.686, 16.69], [1.065, 6.687, 17.955], [6.736, 0.333, 14.192], [3.936, 0.841, 23.902], [2.186, 8.581, 22.14], [5.625, 4.684, 18.19], [5.686, 6.057, 21.945], [2.041, 10.233, 16.688], [3.935, 2.216, 22.431], [9.185, 3.326, 22.142], [5.686, 4.8, 23.527], [7.432, 3.65, 23.957], [3.934, 7.467, 22.429], [8.917, 10.427, 16.682], [7.434, 8.898, 23.954], [4.385, 8.567, 18.516], [3.844, 1.899, 20.347], [0.437, 3.648, 23.957], [3.978, 9.876, 20.08], [5.686, 10.049, 23.53], [9.187, 8.578, 22.139], [0.433, 6.089, 23.907], [9.363, 0.737, 19.876], [5.95, 7.203, 18.245], [9.189, 6.05, 21.946], [2.252, 0.423, 19.904], [2.18, 6.055, 21.948], [3.936, 3.65, 23.957], [0.484, 1.945, 20.237], [0.166, 8.396, 18.679], [0.435, 7.461, 22.432], [2.775, 3.666, 12.922], [2.08, 5.986, 19.586], [2.187, 1.258, 18.066], [0.436, 8.897, 23.958], [7.435, 6.092, 23.898], [5.358, 1.769, 18.006], [2.185, 4.799, 23.53], [7.434, 2.213, 22.432], [0.443, 9.928, 20.067], [2.864, 4.757, 18.273], [0.436, 2.212, 22.431], [5.685, 3.333, 22.136], [6.282, 8.949, 14.332], [9.365, 4.491, 18.028], [9.308, 1.531, 18.0], [5.688, 0.807, 21.95], [9.186, 4.798, 23.531], [0.433, 0.838, 23.902], [6.186, 9.597, 18.931], [4.002, 7.824, 14.214], [8.861, 7.056, 14.752], [0.154, 9.184, 16.709], [9.637, 0.179, 11.798], [7.493, 8.282, 18.502], [0.252, 9.314, 13.933], [9.006, 7.1, 18.317], [0.981, 3.213, 18.144], [3.692, 7.44, 16.938], [10.094, 5.814, 16.169], [8.696, 10.47, 14.649], [9.743, 3.347, 15.42], [5.098, 1.198, 15.114], [9.532, 5.539, 12.381], [2.201, 8.156, 12.633], [7.444, 3.187, 18.062], [1.615, 6.557, 10.572], [7.265, 7.701, 15.259], [6.502, 0.961, 12.339], [2.351, 9.487, 14.924]]}, "structure_after_r2SCAN": {"cell_angstrom": [10.5, 10.5, 29.0], "elements": "O Si O O O O O O O O O O O Si Si Si O O Si Si O O O O Si Si O Si Si O Si O Si O O O O Si O Si Si O O O Si O O O O O Si O O O O O O O Si O Si O Si O O Si Si Si Si O O O O Hf O O O Hf O O O Hf O O Hf O O Hf Hf O O Hf O O O O Hf O O O O Hf Hf O Hf O Hf Hf O Hf O O O Hf O O Hf O O Hf O O O Hf Hf O Hf O O O O Hf Hf O O Hf O O O O O Hf O O La O O O Al La O La O La O O O La O La O Al O O", "tags": "10011000111011110011001000001110011011000111110101101001111000011100110012112122211122112221111112212122222121121222112122112111221221122111222111111111111111111111", "positions_angstrom": [[9.697, 8.072, 12.163], [8.002, 7.991, 5.928], [7.133, 3.147, 7.298], [7.998, 6.515, 9.379], [0.696, 0.655, 15.661], [8.863, 3.274, 5.391], [6.727, 7.056, 5.541], [1.797, 2.548, 8.377], [6.035, 6.145, 15.354], [4.863, 6.794, 12.244], [4.444, 2.012, 11.101], [3.029, 1.208, 6.463], [1.049, 5.125, 13.969], [5.815, 1.132, 10.889], [0.43, 2.056, 14.83], [2.334, 4.149, 14.176], [7.755, 9.486, 5.266], [6.931, 1.698, 5.042], [5.818, 5.587, 11.828], [5.549, 0.414, 16.525], [6.109, 5.636, 7.674], [7.339, 0.576, 7.402], [0.306, 1.894, 10.417], [2.779, 5.827, 8.279], [5.842, 5.8, 6.086], [6.678, 1.872, 8.169], [9.803, 2.257, 7.846], [6.895, 0.259, 5.843], [4.67, 9.054, 9.398], [3.54, 4.9, 14.96], [3.878, 3.446, 11.626], [10.271, 7.116, 8.059], [10.006, 3.238, 6.528], [5.147, 4.178, 12.287], [3.127, 4.274, 10.428], [5.298, 10.439, 5.845], [5.801, 5.427, 10.197], [10.03, 1.767, 11.856], [10.113, 4.796, 6.974], [2.876, 5.554, 6.679], [8.895, 7.682, 8.717], [6.838, 1.855, 9.787], [1.795, 2.94, 15.191], [5.378, 10.185, 10.298], [9.89, 9.202, 11.036], [0.474, 1.532, 13.244], [8.03, 8.326, 7.512], [9.208, 3.088, 12.103], [1.516, 6.285, 6.094], [7.639, 6.837, 20.082], [2.124, 7.994, 11.012], [4.183, 9.732, 8.011], [7.315, 5.723, 12.355], [0.881, 2.665, 5.879], [4.234, 6.1, 5.956], [9.095, 8.936, 9.688], [7.758, 4.202, 19.788], [3.4, 8.432, 10.156], [2.064, 5.216, 9.648], [3.01, 3.944, 6.486], [10.464, 6.344, 6.635], [6.355, 4.455, 5.271], [4.367, 0.51, 7.049], [0.611, 4.377, 9.529], [1.004, 9.19, 10.745], [6.37, 6.387, 9.075], [2.219, 2.569, 6.798], [7.271, 3.165, 5.686], [0.385, 2.777, 9.087], [5.711, 7.86, 9.086], [9.401, 7.14, 5.629], [5.075, 1.674, 7.951], [0.583, 6.796, 20.156], [9.4, 9.569, 23.344], [2.414, 8.736, 18.299], [4.502, 9.688, 16.864], [5.9, 8.106, 21.95], [9.513, 5.242, 19.598], [2.4, 0.329, 21.764], [2.401, 2.854, 21.952], [7.65, 0.363, 23.719], [6.179, 5.445, 19.616], [9.025, 9.127, 18.585], [0.837, 4.256, 19.801], [7.649, 6.987, 22.24], [4.148, 5.613, 23.711], [7.205, 0.317, 16.307], [4.706, 5.315, 16.604], [2.4, 9.571, 23.345], [4.151, 8.421, 23.771], [9.398, 0.323, 21.761], [5.713, 0.353, 19.68], [7.639, 1.222, 19.97], [4.186, 6.554, 19.882], [7.916, 8.231, 16.491], [1.265, 6.264, 17.782], [6.929, -0.001, 14.049], [4.15, 0.363, 23.715], [2.4, 8.104, 21.953], [5.869, 4.262, 17.935], [5.901, 5.58, 21.758], [2.235, 9.863, 16.573], [4.15, 1.738, 22.244], [9.4, 2.849, 21.955], [5.9, 4.322, 23.34], [7.647, 3.173, 23.77], [4.148, 6.99, 22.242], [9.092, 9.968, 16.499], [7.649, 8.421, 23.767], [4.592, 8.136, 18.367], [4.061, 1.455, 20.172], [0.651, 3.17, 23.77], [4.199, 9.442, 19.92], [5.901, 9.572, 23.344], [9.402, 8.1, 21.952], [0.647, 5.611, 23.72], [9.566, 0.284, 19.689], [6.142, 6.764, 18.062], [9.403, 5.573, 21.759], [2.462, -0.029, 19.735], [2.394, 5.578, 21.761], [4.151, 3.172, 23.77], [0.694, 1.492, 20.055], [0.369, 7.974, 18.499], [0.65, 6.984, 22.245], [2.772, 3.364, 12.821], [2.292, 5.571, 19.408], [2.431, 0.857, 17.909], [0.651, 8.42, 23.772], [7.649, 5.614, 23.711], [5.559, 1.351, 17.852], [2.4, 4.322, 23.343], [7.649, 1.736, 22.245], [0.644, 9.486, 19.889], [3.11, 4.376, 18.088], [0.65, 1.735, 22.244], [5.9, 2.855, 21.95], [6.461, 8.612, 14.16], [9.593, 4.058, 17.897], [9.523, 1.064, 17.816], [5.903, 0.329, 21.763], [9.4, 4.321, 23.344], [0.648, 0.361, 23.716], [6.408, 9.155, 18.756], [4.147, 7.563, 14.153], [8.867, 6.459, 14.589], [0.379, 8.81, 16.532], [9.54, 0.168, 11.707], [7.688, 7.828, 18.316], [0.641, 9.42, 13.651], [9.206, 6.665, 18.131], [1.191, 2.793, 17.998], [3.836, 7.045, 16.805], [10.237, 5.436, 16.029], [8.894, 10.145, 14.498], [9.721, 2.932, 15.385], [5.279, 0.834, 14.985], [9.451, 5.504, 12.363], [2.271, 7.974, 12.605], [7.679, 2.739, 17.829], [1.599, 6.513, 10.526], [7.364, 7.284, 15.055], [6.577, 0.822, 12.285], [2.658, 9.344, 14.772]]}, "run_times": ["melt and quench of 2 cells with the learned potential PET-MAD, 64 runs (164 atoms): 2,437 to 4,564 s each on 4 vCPUs (AMD EPYC, Intel Xeon).", "r²SCAN relaxation, 128 runs (164 atoms): 139 to 1,220 s each on 16 vCPUs (AMD EPYC, Intel Xeon).", "HSE06 single point, 4 runs (164 atoms): 522 to 1,167 s each on 16 vCPUs (AMD EPYC, Intel Xeon)."]}